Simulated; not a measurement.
{"formula": "Cs2NaYbBr6", "space_group": "Fm-3m", "property": "altermagnetism and spin splitting", "method": {"name": "r²SCAN+rVV10", "program": "dft", "known_error": "Its classing of a given order agreed with a second analysis for all 137 antiferromagnets in our tests, so it is as sure as the calculated order and structure."}, "notes": ["These values belong to the calculated collinear order, which may well not be the real one, and another order would have others.", "In the calculated order, spins are opposed in half of the Yb–Yb pairs at 7.88 Å and in all at 11.15 Å. The real crystal's pattern can be another.", "The values leave out spin–orbit coupling.", "The remaining notes are on the crystal's structure and ground state.", "r²SCAN binds trivalent Yb too weakly, by about 0.6 eV for each Yb atom beyond its usual error, and divalent YbCl₂ by 0.4, in our tests against measurement. It also puts Yb's filled 4f levels too high, which narrows the gap of a compound of divalent Yb or closes it.", "Beside the open 4f shell of trivalent Ce, Eu or Yb, the gap in r²SCAN+rVV10 usually opens at the 4f levels, and was 4 to 8 times too narrow in our tests on five oxides.", "r²SCAN+rVV10 can choose the wrong magnetic order, or give one to a crystal that really has none."], "caution": "The crystal's structure or ground state is in some doubt; see the notes after the results.", "structure": {"cell": {"a": 11.147}, "sites": [["Cs", "8c", 0.25, 0.25, 0.25], ["Na", "4a", 0, 0, 0], ["Yb", "4b", 0.5, 0.5, 0.5], ["Br", "24e", 0.2546, 0, 0]], "relaxed_in": "r²SCAN+rVV10", "starting_structure": "a guess, made by putting other elements into another crystal's structure, and relaxing or resizing it with learned potentials"}, "values": {"is_altermagnet": false, "largest_spin_moment_within_a_sphere_μB": 0.81}, "ground_state": {"method": "r²SCAN+rVV10", "program": "dft", "energy_above_hull_meV_per_atom": 0, "magnetic_order": "antiferromagnetic"}, "notes_on_the_results": {"notes": ["It isn't an altermagnet, since a translation takes one spin's atoms to the other's, which makes the two spins' bands the same at every k-point. None of the orders that were searched is one.", "The remaining notes are on the crystal's structure and ground state.", "A distortion to a lower symmetry strains the crystal by up to 0.9%, which is averaged out in the structure that is given."]}}